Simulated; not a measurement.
{"formula": "Ba4TeSe2S", "space_group": "Imma", "property": "orbital make-up of the electronic states", "method": {"name": "r²SCAN+rVV10, with Löwdin's projections of the states", "program": "our DFT code", "known_error": "In our tests on 61 crystals, our DFT code and VASP agreed within 0.05 eV on a centre and 1 point on a share nine times in ten, but another choice of orbitals often changes a share by 10 to 60% of itself, and typically moves a centre by 0.1 eV, or by 0.3 for an early metal's d and 0.7 for a metal's p."}, "notes": ["Our DFT code projects the states on free atoms' orbitals, made orthogonal by Löwdin's method, and our own script averages over energy, so counts and shares are approximate.", "A shell's centre is the mean energy of the middle 80% of its filled states, over all its element's atoms, and its marks are the means around their 10% and 90% points. Its count includes its share of the bonds, so a formally empty shell has one too.", "Energies are from the valence-band top, and states are counted down to −17 eV. A shell may have gaps between its marks, so its centre is a mean and needn't be a level. Weight in a distant band can pull a mark far out, and the centre too.", "The shares of the highest filled and the lowest empty state are means over any states that are degenerate with them. Those within 0.3 eV can differ, since a flatter band nearby can outweigh that state.", "The rest of the states lies in shells that aren't named, such as most elements' outer s, or in no orbital, as between the atoms. Most metals' empty p shells aren't projected on, so their neighbours' counts and shares take in part of that weight.", "The empty d shell of Ba is projected on for the shares, and not for the counts.", "The d shell of Ba is wide enough to take in part of the neighbours' states, so its weight in the filled states can be too high.", "These states are calculated without spin–orbit coupling, which would split Ba 5p, Se 4p and Te 5p.", "The remaining notes are on the crystal's structure and ground state.", "The gap in r²SCAN+rVV10 is typically 20 to 30% too narrow, by our tests.", "With spin–orbit coupling a gap in r²SCAN+rVV10 is usually too narrow, so it needn't be nearer the real one than the gap without."], "values": {"filled_shells": {"Ba 5p": {"electrons_per_atom": 6.0, "centre_eV": -12.14, "lower_mark_eV": -12.6, "upper_mark_eV": -11.4}, "Te 5s": {"electrons_per_atom": 1.8, "centre_eV": -9.08, "lower_mark_eV": -10.8, "upper_mark_eV": -9.0}, "Te 5p": {"electrons_per_atom": 5.4, "centre_eV": -0.81, "lower_mark_eV": -1.7, "upper_mark_eV": -0.3}, "Se 4p": {"electrons_per_atom": 5.5, "centre_eV": -1.01, "lower_mark_eV": -1.7, "upper_mark_eV": -0.4}, "S 3p": {"electrons_per_atom": 5.5, "centre_eV": -1.0, "lower_mark_eV": -1.6, "upper_mark_eV": -0.5}}, "shares_within_0.3_eV_of_the_valence_band_top_percent": {"Te 5p": 41, "Se 4p": 38, "S 3p": 11, "Ba 5d": 8, "the rest": 3}, "shares_within_0.3_eV_of_the_conduction_band_bottom_percent": {"Ba 5d": 95, "Se 4p": 1, "Te 5p": 1, "the rest": 2}, "shares_of_the_highest_filled_state_percent": {"Te 5p": 56, "Se 4p": 31, "S 3p": 8, "Ba 5d": 2, "the rest": 3}, "shares_of_the_lowest_empty_state_percent": {"Ba 5d": 98, "the rest": 2}}, "structure": {"cell": {"a": 9.42, "b": 9.427, "c": 13.33}, "sites": [["Ba", "8h", 0, 0.01, 0.747], ["Ba", "8i", 0.2448, 0.25, 0.5047], ["Te", "4c", 0.25, 0.25, 0.25], ["Se", "4a", 0, 0, 0], ["Se", "4d", 0.25, 0.25, 0.75], ["S", "4b", 0, 0, 0.5]], "relaxed_in": "r²SCAN+rVV10", "starting_structure": "a calculated one from the Alexandria database"}, "ground_state": {"method": "r²SCAN+rVV10", "program": "our DFT code", "energy_above_hull_meV_per_atom": 32, "magnetic_order": "none"}, "notes_on_the_results": {"notes": ["The highest energy at which Ba 5p holds most of the states is −11.92 eV, and the next band begins 0.90 eV above that."]}, "run_times": {"this_property": ["Our DFT code, r²SCAN+rVV10 single point with density of states, 2 runs (16 atoms, 4×4×4 k-mesh, 9×9×9 k-mesh for the density of states): 92 s to 2.4 min each on 16 vCPUs (AMD EPYC).", "Of these, the runs added for the analysis of the shells (methods run: r²SCAN+rVV10) used 39 vCPU-minutes.", "Of these, the runs added for the analysis of the band edges (methods run: r²SCAN+rVV10) used 25 vCPU-minutes.", "A calculation may also rest on runs that weren't added for it."]}}